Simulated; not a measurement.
{"formula": "Zr2NbS6", "space_group": "C2/m", "property": "orbital make-up of the electronic states", "method": {"name": "r²SCAN+rVV10, with Löwdin's projections of the states", "program": "our DFT code", "known_error": "In our tests on 61 crystals, our DFT code and VASP agreed within 0.05 eV on a centre and 1 point on a share nine times in ten, but another choice of orbitals often changes a share by 10 to 60% of itself, and typically moves a centre by 0.1 eV, or by 0.3 for an early metal's d and 0.7 for a metal's p."}, "notes": ["Our DFT code projects the states on free atoms' orbitals, made orthogonal by Löwdin's method, and our own script averages over energy, so counts and shares are approximate.", "A shell's centre is the mean energy of the middle 80% of its filled states, over all its element's atoms, and its marks are the means around their 10% and 90% points. Its count includes its share of the bonds, so a formally empty shell has one too.", "Energies are from the Fermi level, and states are counted down to −17 eV. A shell may have gaps between its marks, so its centre is a mean and needn't be a level. Weight in a distant band can pull a mark far out, and the centre too.", "Densities of states are of both spins, and are converged to about 5%, except beside narrow peaks and in dips. Those at the Fermi level are averaged over about 0.1 eV, so beside a steep edge they take in its tail.", "The rest of the states lies in shells that aren't named, such as most elements' outer s, or in no orbital, as between the atoms. Most metals' empty p shells aren't projected on, so their neighbours' counts and shares take in part of that weight."], "caution": "The crystal's structure or ground state is in some doubt; see the notes after the results.", "values": {"filled_shells": {"Zr 4d": {"electrons_per_atom": 2.7, "centre_eV": null, "lower_mark_eV": null, "upper_mark_eV": -2.2}, "Nb 4d": {"electrons_per_atom": 3.8, "centre_eV": null, "lower_mark_eV": null, "upper_mark_eV": -0.8}, "S 3p": {"electrons_per_atom": 4.5, "centre_eV": -3.52, "lower_mark_eV": -5.2, "upper_mark_eV": -1.9}}, "states_at_the_fermi_level_per_eV_per_atom": 0.33, "mean_states_per_eV_per_atom_in_ranges_from_the_fermi_level": {"−1.5 to 0 eV": 0.14, "−0.3 to 0 eV": 0.29, "0 to 0.3 eV": 0.49, "0 to 1.5 eV": 0.55}, "shares_at_the_fermi_level_percent": {"Nb 4d": 45, "S 3p": 25, "Zr 4d": 24, "the rest": 6}, "states_at_the_fermi_level_per_eV_per_atom_of_its_element": {"Zr 4d": 0.35, "Nb 4d": 1.33, "S 3p": 0.12}}, "structure": {"cell": {"a": 13.313, "b": 3.559, "c": 8.521, "beta": 105.58}, "sites": [["Zr", "4i", 0.3342, 0, 0.6708], ["Nb", "2a", 0, 0, 0], ["S", "4i", 0.0232, 0, 0.2985], ["S", "4i", 0.3064, 0, 0.36], ["S", "4i", 0.3652, 0, 0.9804]], "relaxed_in": "r²SCAN+rVV10", "starting_structure": "a calculated one from the Alexandria database"}, "ground_state": {"method": "r²SCAN+rVV10", "program": "our DFT code", "energy_above_hull_meV_per_atom": 53, "magnetic_order": "antiferromagnetic", "kind_of_order_is_decided_in_this_method": false}, "notes_on_the_results": {"notes": ["Part of Zr 4d lies far down, among the s bands, which pull its lower mark down to −11.0 eV, and can pull its centre too, which comes out at −4.37 eV, so neither is given as a value.", "Part of Nb 4d lies far down, among the s bands, which pull its lower mark down to −9.8 eV, and can pull its centre too, which comes out at −4.11 eV, so neither is given as a value.", "Within 1.5 eV of the Fermi level the density of states, per eV and atom and averaged over about 0.1 eV, is highest (0.77) at +0.35 eV. Unaveraged, it is under 0.002, as in a gap or a very light band, from about −1.03 to −0.58 eV.", "The remaining notes are on the crystal's structure and ground state.", "The magnetic order is undecided, since the lowest states are too close to rank with confidence. Only some starts reach its moments, and DFT often gives such a metal moments that the real one lacks, so this one's may not be real."]}, "run_times": {"this_property": ["Our DFT code, r²SCAN+rVV10 single point with density of states, 3 runs (18 atoms, 720-point k-mesh for the density of states, spin-polarised): from 94 s (150 k-points) to 2.8 min (525 k-points) on 16 vCPUs (AMD EPYC), summing to 6.9 min."]}}